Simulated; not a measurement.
{"formula": "Y2SnSe4", "space_group": "C2/m", "property": "Mössbauer parameters", "of": {"nucleus": "119Sn"}, "method": {"name": "r²SCAN+rVV10", "program": "dft", "known_error": "In our tests its isomer shifts missed 27 measured ones by 0.12 mm/s on average, and its splittings were typically a quarter off, and too large for tin(II)."}, "notes": ["The parameters are for atoms at rest. Velocities are for the γ ray of 23.87 keV. The splitting has the sign of eQVzz, for the excited level's tabulated quadrupole moment Q of −132 mb (Stone, IAEA, INDC(NDS)-0833, 2021).", "The isomer shift is against CaSnO₃ or SnO₂, from the density at the nucleus by a straight line that is fitted to the measured shifts of 27 sites. How well it ranks similar crystals hasn't been tested.", "Spin–orbit coupling is left out, which can move the gradients at and beside Sn. In our tests it moved some heavy elements' by next to nothing, and Bi's in Bi₂Se₃ by over half."], "caution": "The crystal's structure or ground state is in some doubt; see the notes after the results.", "structure": {"cell": {"a": 15.382, "b": 4.127, "c": 7.139, "beta": 115.51}, "sites": [["Y", "4i", 0.2691, 0, 0.2793], ["Sn", "2a", 0, 0, 0], ["Se", "4i", 0.1291, 0, 0.4522], ["Se", "4i", 0.3577, 0, 0.0036]], "relaxed_in": "r²SCAN+rVV10", "starting_structure": "a calculated one from the Alexandria database"}, "values": {"sites": {"Sn": {"isomer_shift_mm_per_s": 3.97, "quadrupole_splitting_mm_per_s": 0.31, "Vzz_1e21_V_per_m2": -3.79, "asymmetry": 0.04, "Vzz_axis": "at 34° to its shortest bond (to Se)"}}}, "ground_state": {"method": "r²SCAN+rVV10", "program": "dft", "energy_above_hull_meV_per_atom": 70, "magnetic_order": "none"}, "notes_on_the_results": {"notes": ["By Löwdin's projections, Sn's valence shell holds 1.91 s and 1.60 p electrons, of which the p orbital along the axis of Vzz holds 0.57 electrons, and the two across it 0.51 each on average. These counts move charge from anions to cations, so they compare only between sites with like neighbours, and to about 0.03 electron. In our tests an imbalance of under 0.2 electron followed the gradient poorly. In a few test crystals an s electron was worth about +3.6 mm/s of shift, and a p electron −0.4.", "The remaining notes are on the crystal's structure and ground state.", "At its size, the gap in r²SCAN+rVV10 is typically 20 to 40% too narrow, by our tests, and can be under half the real one."]}, "run_times": {"this_property": ["r²SCAN+rVV10 single point with electric field gradients (7 atoms, 192 k-points): 25 s on 4 vCPUs (AMD EPYC).", "r²SCAN+rVV10 single point (7 atoms, 192 k-points): 30 s on 4 vCPUs (AMD EPYC).", "Together these used 3.7 vCPU-minutes."]}}